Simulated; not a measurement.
{"formula": "CoSbTe", "space_group": "P2/m", "property": "Mössbauer parameters", "of": {"nucleus": "121Sb"}, "method": {"name": "r²SCAN", "program": "dft", "known_error": "In our tests its isomer shifts missed 16 measured ones by 0.5 mm/s on average, and its quadrupole couplings missed 83 measured ones of various elements, three of them Sb's, by 10% in the median."}, "notes": ["The parameters are for atoms at rest. Velocities are for the γ ray of 37.13 keV. The coupling is eQVzz, for the ground level's tabulated quadrupole moment Q of −543 mb (Stone, IAEA, INDC(NDS)-0833, 2021).", "The hyperfine field rests on the calculated magnetic order, leaves out its orbital and dipolar parts, and isn't given as a value. At Sb in Pd₂MnSb it was 15% too large (Phys. Rev. C 13, OSTI 7362589).", "The isomer shift is against InSb, from the density at the nucleus by a straight line that is fitted to the measured shifts of 16 sites. In our tests that line put InSb itself at +0.47 mm/s, and not at zero. How well it ranks similar crystals hasn't been tested.", "Spin–orbit coupling is left out, which can move the gradients at and beside Sb and Te. In our tests it moved some heavy elements' by next to nothing, and Bi's in Bi₂Se₃ by over half.", "The gradients are those of the magnetic state, whose order, uneven filling of the orbitals or slight distortion can give a site a gradient or an asymmetry that the structure's symmetry forbids.", "Where the asymmetry is near 1, the signs and Vzz's axis say little.", "The remaining notes are on the crystal's structure and ground state.", "r²SCAN can give a metal moments that are too large, or that the real one lacks, and can choose the wrong order."], "values": {"sites": {"Sb": {"isomer_shift_mm_per_s": -0.4, "quadrupole_coupling_mm_per_s": 3.7, "Vzz_1e21_V_per_m2": 8.44, "asymmetry": 0.98, "contact_hyperfine_field_T": null}}}, "structure": {"cell": {"a": 5.298, "b": 3.809, "c": 6.235, "beta": 90.94}, "sites": [["Co", "1a", 0, 0, 0], ["Co", "1h", 0.5, 0.5, 0.5], ["Sb", "2m", 0.2175, 0, 0.6359], ["Te", "2n", 0.2785, 0.5, 0.143]], "relaxed_in": "r²SCAN", "starting_structure": "a calculated one from the Materials Project"}, "ground_state": {"method": "r²SCAN", "program": "dft", "energy_above_hull_meV_per_atom": 42, "magnetic_order": "ferromagnetic"}, "notes_on_the_results": {"notes": ["At Sb the asymmetry is so near 1 that the quadrupole coupling and Vzz have no sign.", "At Sb the calculation gives a contact hyperfine field of zero.", "By Löwdin's projections, Sb's valence shell holds 1.73 s and 3.39 p electrons, of which the p orbital along the axis of Vzz holds 1.19 electrons, and the two across it 1.10 each on average. These counts move charge from anions to cations, so they compare only between sites with like neighbours, and to about 0.03 electron. In our tests an imbalance of under 0.2 electron followed the gradient poorly. In a few test crystals an s electron was worth about −19 mm/s of shift, and a p electron +1.", "The remaining notes are on the crystal's structure and ground state.", "The crystal lies 42 meV per atom above another structure of this formula, one built by analogy with a form of FeSbTe, in space group P2_1/c."]}, "run_times": {"this_property": ["r²SCAN single point with electric field gradients, 2 runs (6 atoms, spin-polarised): 70 s (1,440 k-points) and 2.3 min (2,970 k-points) on 16 vCPUs (AMD EPYC).", "r²SCAN single point (6 atoms, 672 k-points, spin-polarised): 47 s on 16 vCPUs (AMD EPYC).", "Together these used 69 vCPU-minutes."]}}